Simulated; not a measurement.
{"material": "amorphous SiO₂/largely crystalline HfO₂ with an oxide layer of 75% Ca and 25% Na", "family": "dipole layers between amorphous silica and largely crystalline hafnia", "design": {"dopant": "Ca", "codopant": "Na", "share": 25}, "added_cations_1e14_per_cm2": {"Ca": 5.44, "Na": 1.81}, "method": "Learned potentials made this structure. NEP89 quenched the two films, and PET-MAD relaxed them, and then, with every mass set to 25 u, melted the middle of the stack at 5000 K, held it at 3200 K for 4.5 ps, cooled it to 1400 K in 9 ps and then to 100 K, and relaxed it. r²SCAN at 500 eV (PAW, Γ point, dipole correction) then relaxed it for up to 12 steps, towards 0.12 eV/Å. Atoms tagged 0 stayed where the potentials put them, and those tagged 2 moved as one body. The undoped stacks' and crystalline oxides' values were calculated beforehand in the DFT code, with the same PAW files. A threshold shift is the vacuum step of a blank, which is the same stack with a layer of HfO₂, less this stack's.", "check_against_measurements": "This method missed its check: for six elements, differences between mean shifts were 0.32 V off, where 0.25 was allowed and predicting no change gives 0.44. That supports a large change's direction, and not its size. The other quantities are unchecked. No measured shift was compared for Ca. No measured shift was compared for Na.", "limits": "There is no silicon channel, gate metal or fixed charge, and the layer was put at the interface by hand. The potentials have no explicit long-range electrostatics. PET-MAD's energies favour large dipoles more than r²SCAN's do, so it probably exaggerates differences between layers. The slab's free faces can set its gap. The melt's height is fixed by an assumed volume for each oxide, which the added thickness mostly repeats.", "note": "This is one small glass. Its step scatters from glass to glass by 0.6 to 1.2 V, depending on the layer, so only the mean of many is a prediction. A state's shares are as the DFT code divides it among the atoms, and another division would give other shares.", "zero_of_the_shifts": "The blank only adds HfO₂ to HfO₂, which should shift nothing, yet its vacuum step lies 0.26 ± 0.05 V from that of the stack with no layer, for an unknown cause. So the zero of these shifts is unsure by about that much, and those from the blank were mostly more negative than the measured ones.", "threshold_shift_of_all_cells_V": {"mean": -1.138, "standard_error": 0.086, "cells": 128, "mean_from_the_stack_with_no_layer": -0.874}, "r2SCAN": {"vacuum_step_hafnia_less_silica_eV": -0.831, "slab_gap_eV": 4.137, "highest_filled_state_shares": {"O": 0.93, "Si": 0.0, "Hf": 0.05, "Ca": 0.02, "Na": 0.01}, "lowest_empty_state_shares": {"O": 0.39, "Si": 0.0, "Hf": 0.61, "Ca": 0.0, "Na": 0.0}, "threshold_shift_V": -0.399, "largest_force_left_eV_per_angstrom": 0.114, "dopants": {"Ca": {"effective_coordination_number": 4.66, "oxygen_bond_angstrom": 2.314, "share_of_its_oxygens_on_Si": 0.38, "share_of_its_oxygens_on_Hf": 0.62}, "Na": {"effective_coordination_number": 3.39, "oxygen_bond_angstrom": 2.269, "share_of_its_oxygens_on_Si": 0.71, "share_of_its_oxygens_on_Hf": 0.29}}, "Si_O_Si_bridges": 45, "oxygens_on_one_Si": 6, "O_O_bonds": 0}, "structure_from_the_learned_potentials": {"cell_angstrom": [10.5, 10.5, 29.0], "elements": "O Si O O Si Si O O O O O Si O Si O Si O O Si O O O O Si Si O Si O Si O Si O O O Si Si O O Si O O O Si O Si O Si Si Si O O O Si Si O O O Si O O O O O O O Si O O O O O O O O O Hf Hf O O O O O O O O Hf O O O O O O O Hf O O O O O O Hf Hf O O O O Hf O Hf Hf O O O Hf Hf O O O O Hf O O O Hf O Hf O O O Hf Hf Hf O Hf O Hf O Hf Hf Hf Hf O O Hf Ca Na Ca Ca O Ca Na O O Ca O O O O Ca", "tags": "100000110010011000101101101111001010101110010001001100001110001000001010212211122222122112221212211112211111122111121221112122222222221111221111111111111111111", "positions_angstrom": [[8.402, 9.475, 9.842], [5.124, 1.172, 6.419], [5.323, 3.706, 8.757], [8.865, 1.651, 6.122], [7.66, 2.62, 6.641], [10.136, 1.412, 7.092], [1.05, 1.013, 13.203], [4.203, 0.399, 10.408], [8.237, 4.099, 6.389], [4.528, 6.225, 8.763], [7.448, 7.167, 14.014], [8.641, 9.618, 8.249], [7.549, 8.554, 5.398], [6.102, 2.115, 13.775], [6.477, 1.157, 15.0], [0.167, 6.698, 8.783], [8.772, 8.165, 7.547], [3.753, 8.69, 9.224], [3.0, 10.062, 9.659], [9.89, 0.076, 7.971], [8.606, 3.323, 10.458], [6.458, 9.774, 11.595], [0.75, 8.021, 7.987], [8.144, 6.474, 12.767], [0.373, 6.811, 11.884], [2.434, 0.303, 8.283], [7.277, 8.666, 10.716], [8.039, 7.614, 11.594], [1.884, 4.394, 11.005], [3.228, 4.327, 10.117], [5.025, 7.752, 8.808], [9.002, 6.321, 5.579], [4.966, 3.212, 14.047], [10.246, 2.674, 8.121], [0.543, 2.177, 12.255], [6.013, 2.256, 8.954], [9.74, 6.084, 12.803], [3.163, 4.462, 7.36], [10.033, 2.895, 9.766], [1.679, 5.812, 11.757], [6.356, 1.694, 10.406], [3.552, 1.296, 6.039], [1.809, 5.321, 7.058], [0.579, 8.202, 12.562], [9.44, 5.14, 6.607], [1.423, 5.681, 8.611], [2.34, 0.419, 6.673], [8.357, 3.533, 12.085], [8.935, 7.883, 5.939], [7.305, 10.165, 7.525], [1.976, 9.81, 10.81], [1.913, 3.148, 12.095], [4.047, 4.688, 8.752], [1.264, 8.144, 6.438], [5.156, 1.198, 8.057], [0.493, 4.634, 6.337], [6.244, 7.873, 9.819], [5.528, 0.603, 11.249], [0.063, 1.651, 10.73], [9.471, 5.82, 8.085], [0.996, 1.225, 6.268], [10.416, 8.448, 5.534], [7.629, 4.973, 12.326], [2.024, 6.709, 6.191], [6.22, 2.295, 5.929], [6.49, 9.203, 6.476], [7.465, 2.416, 8.245], [5.609, 8.139, 7.332], [10.368, 7.052, 10.309], [2.268, 9.375, 6.151], [0.529, 4.087, 10.178], [5.518, 10.246, 5.742], [4.431, 5.031, 23.552], [3.016, 4.802, 19.434], [6.915, 10.28, 21.785], [8.39, 3.281, 23.172], [9.344, 6.787, 19.411], [5.241, 8.594, 19.787], [0.11, 6.734, 17.706], [1.666, 3.277, 21.786], [4.433, 8.529, 23.549], [6.912, 3.282, 21.789], [9.638, 3.289, 21.584], [4.434, 1.53, 23.549], [5.192, 0.223, 17.828], [5.8, 5.031, 22.079], [4.391, 10.282, 21.592], [5.574, 8.66, 16.31], [2.748, 9.86, 18.261], [1.666, 6.777, 21.788], [1.991, 1.525, 23.599], [9.685, 1.532, 23.538], [0.42, 3.498, 17.891], [0.552, 5.028, 22.071], [2.344, 8.608, 16.07], [7.245, 8.532, 23.6], [1.99, 5.025, 23.601], [0.22, 1.501, 19.896], [2.523, 7.14, 18.617], [7.849, 6.837, 17.791], [3.834, 10.006, 16.232], [0.555, 8.526, 22.069], [4.387, 6.783, 21.594], [5.557, 4.991, 19.961], [8.174, 8.494, 19.678], [2.841, 5.009, 16.61], [6.874, 1.54, 18.241], [3.034, 1.721, 19.4], [6.643, 8.469, 18.132], [0.556, 1.527, 22.068], [7.246, 1.53, 23.599], [5.346, 6.677, 18.072], [8.008, 3.215, 17.818], [9.368, 10.234, 19.415], [4.236, 3.244, 19.602], [1.991, 8.528, 23.6], [0.008, 10.113, 17.742], [6.914, 6.78, 21.79], [1.668, 10.278, 21.783], [1.505, 5.207, 18.069], [8.326, 5.024, 19.549], [6.155, 5.049, 16.224], [9.684, 5.033, 23.545], [9.519, 3.277, 19.381], [9.686, 8.529, 23.54], [8.391, 6.779, 23.173], [4.386, 3.286, 21.594], [9.638, 6.781, 21.584], [7.244, 5.03, 23.602], [3.136, 3.276, 23.178], [8.392, 10.279, 23.17], [5.803, 1.53, 22.078], [9.641, 10.281, 21.584], [3.138, 10.276, 23.175], [0.282, 8.516, 19.852], [6.753, 4.956, 18.094], [5.609, 1.518, 19.988], [4.13, 6.594, 19.57], [3.138, 6.776, 23.178], [5.804, 8.531, 22.077], [4.136, 0.013, 19.5], [5.448, 3.17, 18.033], [0.318, 5.122, 19.936], [1.257, 8.526, 17.783], [4.474, 6.585, 16.025], [8.302, 6.037, 15.692], [2.156, 9.447, 13.076], [4.41, 3.433, 16.121], [9.828, 3.166, 12.746], [3.176, 1.771, 13.765], [10.37, 9.754, 10.977], [8.261, 1.516, 19.668], [3.087, 1.383, 16.041], [1.423, 1.43, 17.815], [5.193, 1.165, 12.696], [7.375, 2.498, 12.832], [4.048, 9.873, 14.26], [7.745, 10.222, 17.889], [6.36, 9.428, 14.303]]}, "structure_after_r2SCAN": {"cell_angstrom": [10.5, 10.5, 29.0], "elements": "O Si O O Si Si O O O O O Si O Si O Si O O Si O O O O Si Si O Si O Si O Si O O O Si Si O O Si O O O Si O Si O Si Si Si O O O Si Si O O O Si O O O O O O O Si O O O O O O O O O Hf Hf O O O O O O O O Hf O O O O O O O Hf O O O O O O Hf Hf O O O O Hf O Hf Hf O O O Hf Hf O O O O Hf O O O Hf O Hf O O O Hf Hf Hf O Hf O Hf O Hf Hf Hf Hf O O Hf Ca Na Ca Ca O Ca Na O O Ca O O O O Ca", "tags": "100000110010011000101101101111001010101110010001001100001110001000001010212211122222122112221212211112211111122111121221112122222222221111221111111111111111111", "positions_angstrom": [[8.391, 9.474, 9.845], [5.124, 1.172, 6.419], [5.323, 3.706, 8.757], [8.865, 1.651, 6.122], [7.66, 2.62, 6.641], [10.136, 1.412, 7.092], [1.131, 1.014, 13.183], [4.146, 0.39, 10.446], [8.237, 4.099, 6.389], [4.528, 6.225, 8.763], [7.514, 7.146, 14.063], [8.641, 9.618, 8.249], [7.549, 8.554, 5.398], [6.164, 2.006, 13.804], [6.711, 0.931, 14.834], [0.167, 6.698, 8.783], [8.772, 8.165, 7.547], [3.753, 8.69, 9.224], [2.977, 10.052, 9.646], [9.89, 0.076, 7.971], [8.63, 3.302, 10.461], [6.412, 9.789, 11.583], [0.75, 8.021, 7.987], [8.202, 6.484, 12.794], [0.442, 6.848, 11.886], [2.434, 0.303, 8.283], [7.26, 8.677, 10.735], [8.033, 7.649, 11.638], [1.904, 4.405, 11.014], [3.24, 4.319, 10.114], [5.025, 7.752, 8.808], [9.002, 6.321, 5.579], [5.088, 3.061, 14.344], [10.246, 2.674, 8.121], [0.599, 2.19, 12.262], [6.013, 2.256, 8.954], [9.8, 6.132, 12.79], [3.163, 4.462, 7.36], [10.064, 2.894, 9.777], [1.735, 5.839, 11.739], [6.315, 1.695, 10.41], [3.552, 1.296, 6.039], [1.809, 5.321, 7.058], [0.716, 8.212, 12.598], [9.44, 5.14, 6.607], [1.423, 5.681, 8.611], [2.34, 0.419, 6.673], [8.376, 3.523, 12.089], [8.935, 7.883, 5.939], [7.305, 10.165, 7.525], [1.904, 9.773, 10.738], [1.939, 3.189, 12.124], [4.047, 4.688, 8.752], [1.264, 8.144, 6.438], [5.156, 1.198, 8.057], [0.493, 4.634, 6.337], [6.243, 7.867, 9.827], [5.481, 0.622, 11.27], [0.123, 1.66, 10.733], [9.471, 5.82, 8.085], [0.996, 1.225, 6.268], [10.416, 8.448, 5.534], [7.697, 4.992, 12.319], [2.024, 6.709, 6.191], [6.22, 2.295, 5.929], [6.49, 9.203, 6.476], [7.465, 2.416, 8.245], [5.609, 8.139, 7.332], [10.396, 7.072, 10.316], [2.268, 9.375, 6.151], [0.55, 4.096, 10.185], [5.518, 10.246, 5.742], [4.456, 5.216, 23.896], [3.058, 4.969, 19.768], [6.94, 10.465, 22.128], [8.415, 3.466, 23.515], [9.374, 6.965, 19.74], [5.29, 8.784, 20.131], [0.158, 6.913, 18.058], [1.691, 3.462, 22.129], [4.458, 8.714, 23.892], [6.938, 3.466, 22.133], [9.663, 3.474, 21.928], [4.459, 1.715, 23.893], [5.264, 0.362, 18.144], [5.826, 5.216, 22.423], [4.416, 10.467, 21.936], [5.628, 8.812, 16.582], [2.801, 10.038, 18.588], [1.691, 6.962, 22.132], [2.016, 1.71, 23.943], [9.71, 1.718, 23.881], [0.451, 3.664, 18.251], [0.577, 5.213, 22.414], [2.524, 8.606, 16.504], [7.27, 8.717, 23.944], [2.015, 5.21, 23.944], [0.257, 1.673, 20.226], [2.557, 7.3, 19.009], [7.88, 7.019, 18.087], [3.89, 10.119, 16.528], [0.58, 8.711, 22.412], [4.412, 6.968, 21.937], [5.595, 5.166, 20.286], [8.205, 8.666, 19.996], [2.842, 5.133, 16.958], [6.922, 1.725, 18.632], [3.096, 1.892, 19.714], [6.696, 8.663, 18.47], [0.581, 1.712, 22.412], [7.271, 1.714, 23.943], [5.378, 6.89, 18.42], [8.025, 3.402, 18.166], [9.426, 10.427, 19.753], [4.277, 3.418, 19.934], [2.016, 8.714, 23.943], [0.072, 10.282, 18.083], [6.94, 6.965, 22.133], [1.693, 10.463, 22.126], [1.529, 5.369, 18.434], [8.34, 5.222, 19.879], [6.112, 5.258, 16.555], [9.709, 5.218, 23.889], [9.548, 3.467, 19.728], [9.711, 8.714, 23.884], [8.416, 6.964, 23.516], [4.411, 3.471, 21.938], [9.663, 6.966, 21.927], [7.269, 5.215, 23.946], [3.161, 3.461, 23.522], [8.417, 10.464, 23.513], [5.828, 1.715, 22.421], [9.666, 10.466, 21.927], [3.163, 10.462, 23.519], [0.322, 8.705, 20.189], [6.766, 5.151, 18.42], [5.645, 1.701, 20.327], [4.178, 6.765, 19.929], [3.163, 6.961, 23.522], [5.829, 8.716, 22.421], [4.196, 0.184, 19.824], [5.464, 3.337, 18.333], [0.338, 5.302, 20.276], [1.31, 8.687, 18.162], [4.3, 6.824, 16.474], [8.13, 6.205, 15.914], [2.3, 9.529, 12.944], [4.482, 3.622, 16.368], [9.84, 3.126, 12.754], [3.199, 1.771, 14.076], [10.317, 9.781, 11.092], [8.302, 1.712, 20.042], [3.152, 1.493, 16.337], [1.482, 1.604, 18.158], [5.118, 1.204, 12.705], [7.334, 2.522, 12.788], [3.984, 9.975, 14.523], [7.808, 10.426, 18.252], [6.34, 9.299, 14.474]]}, "run_times": ["melt and quench of 2 cells with the learned potential PET-MAD, 64 runs (159 atoms): 2,047 to 5,089 s each on 4 vCPUs (AMD EPYC, Intel Xeon).", "r²SCAN relaxation, 128 runs (159 atoms): 94 to 1,174 s each on 16 vCPUs (AMD EPYC, Intel Xeon).", "HSE06 single point, 4 runs (159 atoms): 416 to 817 s each on 16 vCPUs (AMD EPYC, Intel Xeon)."]}